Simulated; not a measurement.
{"formula": "Mo3Se4S2", "space_group": "P3m1", "property": "Seebeck coefficient against doping and temperature", "of": {"carriers": "electrons"}, "method": {"name": "Boltzmann equation at a constant relaxation time, on r²SCAN's bands with spin–orbit coupling and without rVV10", "program": "The DFT code and BoltzTraP2 26.3.1", "known_error": "In our tests on 18 doped crystals with gaps under 1 eV in r²SCAN, it missed 76 measured coefficients by 24 μV/K in the median, and nine in ten by under 100."}, "notes": ["BoltzTraP2 interpolated the bands from 71 k-points that symmetry leaves distinct, and misses further points near the edges by about 1 meV.", "The undoped values hang on the gap, and the coefficient above all on the assumption that electrons and holes have the same relaxation time. At 300 K they hold only for a perfect crystal, since a real one's defects can outnumber so few carriers. At 300 K the coefficient can be tens of μV/K off, since the sums count no state over 18 kT from the Fermi level.", "Each mass is that of one parabolic band with as many electrons and the same conductivity or Seebeck coefficient. Those are of the electrons alone, and count the undoped crystal's own among them.", "While one sign of carrier conducts, the coefficient depends on how the relaxation time changes with energy, and not on its length. The second set of values has scattering in proportion to the density of states, which in doped crystals missed measurements by more, nearly always falling short, and sometimes had the wrong sign.", "The highest power factor is sought among the dopings of 10¹⁷ to 10²¹ per cm³ that give the coefficient the carriers' own sign, and leave the Fermi level within 0.5 eV of the gap.", "Doping only moves the Fermi level in the static crystal's bands, which is crude at 10²¹ per cm³. Phonon drag and polarons are left out, and whether the crystal can be so doped or so heated isn't calculated."], "caution": "Some of these results are doubtful; see the notes after them.", "structure": {"cell": {"a": 3.258, "c": 19.924}, "sites": [["Mo", "1a", 0, 0, 0], ["Mo", "1a", 0, 0, 0.3496], ["Mo", "1b", "1/3", "2/3", 0.6691], ["Se", "1a", 0, 0, 0.5852], ["Se", "1a", 0, 0, 0.7532], ["Se", "1b", "1/3", "2/3", 0.084], ["Se", "1b", "1/3", "2/3", 0.916], ["S", "1b", "1/3", "2/3", 0.2729], ["S", "1b", "1/3", "2/3", 0.4265]], "relaxed_in": "r²SCAN+rVV10", "starting_structure": "a calculated one from the Alexandria database"}, "values": {"net_doping_per_cm3": [1e+18, 1e+19, 1e+20, 1e+21], "seebeck_coefficient_microvolt_per_K": {"300 K": [-493, -295, -105, -9], "600 K": [-425, -355, -162, -24], "900 K": [-133, -285, -197, -43]}, "seebeck_coefficient_with_scattering_by_density_of_states_microvolt_per_K": {"300 K": [-482, -285, -95, 10], "600 K": [-456, -342, -147, 17], "900 K": [-270, -317, -176, 8]}, "seebeck_coefficient_by_axis_microvolt_per_K": {"a": {"300 K": [-493, -295, -105, -9], "600 K": [-433, -355, -162, -23], "900 K": [-146, -290, -196, -41]}, "c": {"300 K": [-410, -385, -157, -506], "600 K": [678, 657, -858, -354], "900 K": [518, 527, -503, -321]}}, "conductivity_over_relaxation_time_1e18_per_ohm_m_s": {"300 K": [0.045, 0.45, 4.3, 25], "600 K": [0.056, 0.42, 4.0, 24], "900 K": [0.32, 0.51, 3.6, 22]}, "conductivity_over_relaxation_time_by_axis_1e18_per_ohm_m_s": {"a": {"300 K": [0.068, 0.68, 6.4, 37], "600 K": [0.083, 0.62, 5.9, 36], "900 K": [0.47, 0.76, 5.5, 33]}, "c": {"300 K": [8.6e-08, 8.4e-07, 1.3e-05, 0.037], "600 K": [0.0012, 0.00016, 0.00028, 0.32], "900 K": [0.02, 0.0097, 0.0058, 0.57]}}, "undoped_seebeck_coefficient_microvolt_per_K": {"300 K": -338, "600 K": -172, "900 K": -100}, "undoped_seebeck_coefficient_with_scattering_by_density_of_states_microvolt_per_K": {"300 K": -338, "600 K": -304, "900 K": -252}, "undoped_seebeck_coefficient_by_axis_microvolt_per_K": {"a": {"300 K": -420, "600 K": -194, "900 K": -114}, "c": {"300 K": 1012, "600 K": 608, "900 K": 513}}, "undoped_conductivity_over_relaxation_time_1e18_per_ohm_m_s": {"300 K": 7.7e-05, "600 K": 0.033, "900 K": 0.31}, "undoped_conductivity_over_relaxation_time_by_axis_1e18_per_ohm_m_s": {"a": {"300 K": 0.00011, "600 K": 0.048, "900 K": 0.46}, "c": {"300 K": 1.3e-05, "600 K": 0.0028, "900 K": 0.022}}, "undoped_carriers_of_each_sign_per_cm3": {"300 K": 1100000000000000.0, "600 K": 5.2e+17, "900 K": 5.4e+18}, "fermi_level_above_the_conduction_band_bottom_eV": {"300 K": [-0.1, -0.03, 0.06, 0.43], "600 K": [-0.22, -0.11, 0.03, 0.41], "900 K": [-0.25, -0.19, 0.0, 0.37]}, "conductivity_mass_in_electron_masses": {"300 K": [0.62, 0.63, 0.66, 1.1], "600 K": [0.68, 0.68, 0.71, 1.2], "900 K": [0.74, 0.74, 0.78, 1.3]}, "seebeck_mass_in_electron_masses": {"300 K": [1.0, 0.98, 0.82, 0.3], "600 K": [0.81, 0.8, 0.73, 0.4], "900 K": [0.72, 0.71, 0.68, 0.48]}, "highest_power_factor_over_relaxation_time_1e10_W_per_m_K2_s": {"300 K": 5.6, "600 K": 10, "900 K": 14}, "doping_at_that_power_factor_per_cm3": {"300 K": 4e+19, "600 K": 9e+19, "900 K": 1e+20}, "seebeck_coefficient_at_that_power_factor_microvolt_per_K": {"300 K": -168, "600 K": -171, "900 K": -172}, "gap_of_these_bands_eV": 0.54}, "ground_state": {"method": "r²SCAN+rVV10", "program": "dft", "energy_above_hull_meV_per_atom": 20, "magnetic_order": "none"}, "notes_on_the_results": {"notes": ["The undoped crystal's own electrons and holes change the coefficient by 10 μV/K or more up to 10¹⁸ per cm³ at 600 K and up to 10¹⁹ at 900 K, and the second set's often at heavier doping and lower temperature too. Those values hang on the gap, and on giving electrons and holes the same relaxation time. r²SCAN usually makes a gap too narrow. HSE06 gives these bands a gap of 0.83 eV.", "The bands have a gap of 0.54 eV, against a gap of 0.55 eV without spin–orbit coupling.", "Within 0.3 eV of their bottom, the conduction bands have minima at H (2 valleys). Valleys with a barrier of under 15 meV between them count as one.", "The values without an axis are for grains of all orientations side by side. It can conduct under 5% as well along c as it does at best, so the coefficient there is of little use, and a few carriers of the other sign can set it.", "The remaining notes are on the crystal's structure and ground state.", "The crystal lies 20 meV per atom above another structure of this formula, one from our own calculations in space group Cmcm.", "At its size, the gap in r²SCAN+rVV10 is typically 20 to 40% too narrow, by our tests, and can be under half the real one."]}, "run_times": {"this_property": ["r²SCAN single point, 2 runs (9 atoms): 12 s (98 k-points) and 15 s (288 k-points) on 4 vCPUs (AMD EPYC).", "r²SCAN single point with band energies, 3 runs (9 atoms, 144 k-points): from 11 s (bands at 9 k-points) to 27 s (bands at 105 k-points) on 4 vCPUs (AMD EPYC), summing to 55 s.", "r²SCAN+SOC single point with band energies, 3 runs (9 atoms, 144 k-points): from 12 s (bands at 10 k-points) to 22 s (bands at 55 k-points) on 16 vCPUs (AMD EPYC), summing to 54 s.", "BoltzTraP2, band interpolation and Boltzmann transport (9 atoms, 16 bands, 71 irreducible k-points): 6 s on 4 vCPUs (Intel Xeon).", "BoltzTraP2, band interpolation and search for valleys (9 atoms, 16 bands, 71 irreducible k-points): 3 s on 4 vCPUs (Intel Xeon).", "Together these used 20 vCPU-minutes."]}}